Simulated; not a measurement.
{"series": "Na in place of Al at the dislocations of AlN", "what_changes": "the dislocation", "about": "These values are gathered from the members' own records, and the series may have further members that aren't given here. A pair of members is compared in the methods that have both. The methods disagree on it if two put it in opposite orders, each by more than any stated margin, and it's otherwise too close to tell if one is within that margin. Signs are counted likewise. A percentage is null where the mean size is within the margin. Agreement between methods doesn't show that they're right.", "quantities": [{"quantity": "the binding energy at the best place found, with the Fermi level at mid-gap unless a note says otherwise, in eV (positive for attraction)", "methods_and_checks": ["Plane-wave PAW DFT, on periodic arrays of dislocations 1 to 4 nm apart. r²SCAN relaxed the structures, and the other methods are single points. This kind of calculation missed its small check against measurements. In Si, r²SCAN binds neutral O 44% and neutral B 90% more strongly than measured, and neutral Au 53% more weakly, though measurements average over sites. A weaker check of sites, mostly against images of nitride alloys, passed with 9 of 10: in eight cases in GaN, AlN and diamond (four from one experiment) r²SCAN puts the solute on the observed side of the core, as its size alone would, and in GaN it picks the dislocation that gathers more Al, but not the one that gathers more Mg. Binding energies in other hosts, and the charge levels, are unchecked."], "members": [{"member": "perfect basal screw dislocation (shuffle set)", "note": "Its charge is −2 at the core and −2 in the perfect crystal.", "r²SCAN": 1.81, "HSE06": 1.78, "dielectric-dependent r²SCAN hybrid": 1.87}, {"member": "threading edge (a-type) dislocation (4 ring)", "note": "Its charge is −2 at the core and −2 in the perfect crystal. Its record lists doubts.", "r²SCAN": 3.0, "HSE06": 2.96, "dielectric-dependent r²SCAN hybrid": 3.22}, {"member": "threading screw (c-type) dislocation", "note": "Its charge is −2 at the core and −2 in the perfect crystal.", "r²SCAN": 3.64, "HSE06": 3.65, "dielectric-dependent r²SCAN hybrid": 3.78}, {"member": "threading mixed (a+c) dislocation", "note": "Its charge is −2 at the core and −2 in the perfect crystal. Its record lists doubts.", "r²SCAN": 2.85, "HSE06": 2.85, "dielectric-dependent r²SCAN hybrid": 3.0}], "agreement": {"margin": 0.03, "all methods": {"on_each_member's_sign": {"agree": 4, "disagree": 0}, "on_each_pair's_order": {"agree": 6, "disagree": 0}}, "HSE06 against r²SCAN": {"on_each_member's_sign": {"agree": 4, "disagree": 0}, "on_each_pair's_order": {"agree": 6, "disagree": 0}, "mean_difference": -0.015, "mean_absolute_difference_as_percent_of_the_mean_size": 0.7, "mean_absolute_difference_in_changes_between_members_as_percent_of_their_mean_size": 3.2}, "dielectric-dependent r²SCAN hybrid against r²SCAN": {"on_each_member's_sign": {"agree": 4, "disagree": 0}, "on_each_pair's_order": {"agree": 6, "disagree": 0}, "mean_difference": 0.142, "mean_absolute_difference_as_percent_of_the_mean_size": 5.0, "mean_absolute_difference_in_changes_between_members_as_percent_of_their_mean_size": 8.7}}}]}